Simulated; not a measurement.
{"formula": "Sc2W4Al3C3", "space_group": "C2/c", "property": "relaxed structure and formation energy", "method": {"name": "r²SCAN", "program": "our DFT code", "known_error": "On alloys and other crystals with few anions or none in our tests, it missed measured formation enthalpies by 0.05 eV per atom and volumes by 1.5% on average. Its competing phases and elements may have used any of our builds. Put on one zero, their energies agreed within 0.13 meV per atom in nine of ten, but about one magnetic run in fifty ended in another state."}, "notes": ["A learned potential took the relaxation's first steps, and DFT finished it. No distortion of lower symmetry was looked for, except any that an order of spins or orbitals brings, so the crystal may be unstable against one.", "The values with spin–orbit coupling rest on a further run, with no atom moved. All the others leave it out. In our tests on six compounds, our DFT code and VASP differed by 0.01 eV per atom on average in the coupling's effect on the formation energy.", "The hull is built from a list of measured and predicted phases of these elements, in the same method. Most of those were relaxed by a learned potential and then loosely by DFT, which in a few left the potential's cell as it was.", "In our tests the cohesive energies of 22 transition metals missed by 0.4 eV per atom on average, and a compound carries its elements' errors in proportion.", "The states at the Fermi level are averaged over about 0.1 eV.", "A label such as W1 counts that element's sites, in the structure's order.", "The formation energy is relative to hcp Sc (ferromagnetic in r²SCAN, unlike the real metal; the moments lower that metal by about 40 meV per Sc atom), bcc W, fcc Al and graphite.", "Our list of phases has no other structure of this formula, so none was compared."], "values": {"formation_energy_eV_per_atom": -0.384, "energy_above_hull_meV_per_atom": 0, "cohesive_energy_eV_per_atom": 6.51, "band_gap_eV": 0.0, "states_at_fermi_level_per_eV_per_atom": 0.52, "unenhanced_sommerfeld_coefficient_mJ_per_K2_per_mol_of_atoms": 1.23, "density_g_per_cm3": 9.23, "volume_Å3_per_atom": 14.13, "magnetic_order": "none", "formation_energy_with_spin_orbit_eV_per_atom": -0.372, "band_gap_with_spin_orbit_eV": 0.0, "states_at_fermi_level_with_spin_orbit_per_eV_per_atom": 0.52, "dimensions_of_bonding": 3, "is_polar": false, "nearest_neighbours_Å": {"W–C": 2.06, "Sc–C": 2.34, "Al–Al": 2.69}, "neighbours": {"Sc": "3 C (2 at 2.34 and 1 at 2.37 Å), 8 W at 3.04 to 3.19 Å, 6 Al at 3.15 to 3.42 Å and 1 Sc at 3.49 Å", "W1 and W2": "3 C at 2.06 to 2.14 Å, 3 Al at 2.78 to 2.80 Å, 5 W at 2.84 to 3.16 Å and 4 Sc at 3.04 to 3.19 Å", "Al1 and Al2": "4 Al at 2.69 Å, 4 W at 2.78 to 2.80 Å and 4 Sc at 3.15 to 3.42 Å", "C1": "4 W at 2.07 Å and 2 Sc at 2.37 Å [CW₄Sc₂ octahedron]", "C2": "4 W (2 at 2.06 and 2 at 2.14 Å) and 2 Sc at 2.34 Å [CW₄Sc₂ octahedron, angles 84 to 98°]"}, "lowest_mixture_of_other_formulas": [{"formula": "Sc2Al2C3", "space_group": "R-3m", "share_of_atoms": 0.51, "formation_energy_eV_per_atom": -0.597, "structure_is_from": "our own calculations"}, {"formula": "W3Al", "space_group": "Pm-3n", "share_of_atoms": 0.417, "formation_energy_eV_per_atom": -0.082, "structure_is_by_analogy": true}, {"formula": "Sc2W2C3", "space_group": "C2/m", "share_of_atoms": 0.073, "formation_energy_eV_per_atom": -0.507, "structure_is_from": "OQMD"}], "energy_above_that_mixture_meV_per_atom": -8}, "structure": {"cell": {"a": 9.296, "b": 5.375, "c": 13.955, "beta": 103.47}, "sites": [["Sc", "8f", 0.0411, 0.0806, 0.8881], ["W", "8f", 0.11, 0.4045, 0.0796], ["W", "8f", 0.2286, 0.4222, 0.4206], ["Al", "4e", 0, 0.4288, 0.25], ["Al", "8f", 0.2421, 0.1542, 0.2516], ["C", "4c", 0.25, 0.25, 0], ["C", "8f", 0.0841, 0.2516, 0.4999]], "relaxed_in": "r²SCAN", "before_relaxation": {"source": "a calculated one from the Open Quantum Materials Database", "space_group": "C2/c", "cell": {"a": 9.336, "b": 5.402, "c": 14.004, "beta": 103.45}, "sites": [["Sc", "8f", 0.0417, 0.081, 0.8895], ["W", "8f", 0.1104, 0.4055, 0.08], ["W", "8f", 0.2279, 0.4217, 0.4202], ["Al", "4e", 0, 0.4294, 0.25], ["Al", "8f", 0.2422, 0.1549, 0.2514], ["C", "4c", 0.25, 0.25, 0], ["C", "8f", 0.0837, 0.2507, 0.5]]}}, "notes_on_the_results": {"notes": ["Through its 3 C, Sc shares edges with 1 Sc and 2 W, and corners with 1 Sc (Sc–C–Sc 180°) and 8 W. Through its 3 C, each W shares edges with 1 Sc and 2 W, and corners with 4 Sc and 5 W (W–C–W 93 to 180°). That count leaves out Al.", "The relaxed crystal is itself among the listed phases, one from OQMD.", "No lower state came from starting with parallel or opposed spins."]}, "run_times": {"relaxation_and_ground_state": ["The learned potential PET-MAD, first guess at the structure, which DFT may not use (24 atoms): 12 s on 4 vCPUs (AMD EPYC).", "Our DFT code, r²SCAN single point, 12 runs: from 11 s (24 atoms, 96 k-points, light settings) to 28 s (48 atoms, 48 k-points, spin-polarised, light settings) on 16 vCPUs, summing to 3.6 min.", "Our DFT code, r²SCAN relaxation (24 atoms, 120 k-points, 6 steps): 26 s on 16 vCPUs (AMD EPYC).", "Our DFT code, r²SCAN single point with band energies (24 atoms, 144 k-points, bands at 164 k-points): 26 s on 16 vCPUs (AMD EPYC).", "Our DFT code, r²SCAN single point with density of states (24 atoms, 64 k-points, 512-point k-mesh for the density of states): 23 s on 16 vCPUs (AMD EPYC).", "Our DFT code, r²SCAN+SOC single point with density of states (24 atoms, 64 k-points, 512-point k-mesh for the density of states): 75 s on 16 vCPUs (AMD EPYC).", "Together these used 98 vCPU-minutes."]}}